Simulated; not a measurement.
{"formula": "Pu2Rh3Al", "space_group": "R-3m", "property": "orbital make-up of the electronic states", "method": {"name": "r²SCAN, with Löwdin's projections of the states", "program": "our DFT code", "known_error": "In our tests on 61 crystals, our DFT code and VASP agreed within 0.05 eV on a centre and 1 point on a share nine times in ten, but another choice of orbitals often changes a share by 10 to 60% of itself, and typically moves a centre by 0.1 eV, or by 0.3 for an early metal's d and 0.7 for a metal's p."}, "notes": ["Our DFT code projects the states on free atoms' orbitals, made orthogonal by Löwdin's method, and our own script averages over energy, so counts and shares are approximate.", "A shell's centre is the mean energy of the middle 80% of its filled states, over all its element's atoms, and its marks are the means around their 10% and 90% points. Its count includes its share of the bonds, so a formally empty shell has one too.", "Energies are from the Fermi level, and states are counted down to −12 eV, or −17 for Pu 6d and Al 3p. A shell may have gaps between its marks, so its centre is a mean and needn't be a level. Weight in a distant band can pull a mark far out, and the centre too.", "In reality the 5f states of Pu are much changed by spin–orbit coupling and by correlation, which are left out, so their figures are only a rough guide.", "Densities of states are of both spins, and are converged to about 5%, except beside narrow peaks and in dips. Those at the Fermi level are averaged over about 0.1 eV, so beside a steep edge they take in its tail.", "The rest of the states lies in shells that aren't named, such as most elements' outer s, or in no orbital, as between the atoms. Most metals' empty p shells aren't projected on, so their neighbours' counts and shares take in part of that weight.", "The d shell of Pu is wide enough to take in part of the neighbours' states, so its weight in the filled states and at the Fermi level can be too high.", "The remaining notes are on the crystal's structure and ground state.", "A partly filled 5f shell has several states in r²SCAN, and a calculation can end in one that is up to 0.1 eV per atom above the lowest, with another gap and another ranking of the magnetic orders. In our tests, r²SCAN's volumes for metals with moments on plutonium ran from 6% too small to 10% too large.", "The ground state's moments on plutonium are the spins alone, without the orbital moments that spin–orbit coupling brings. The real moments on plutonium, and their order, may be quite different, and in many such metals they vanish.", "DFT can miss strong correlation in the 5f bands of plutonium, so the real states at the Fermi level may be quite different.", "r²SCAN can give a metal moments that are too large, or that the real one lacks, and can choose the wrong order."], "caution": "The crystal's structure or ground state is in some doubt; see the notes after the results.", "values": {"filled_shells": {"Pu 6d": {"electrons_per_atom": 2.4, "centre_eV": -2.85, "lower_mark_eV": -5.2, "upper_mark_eV": -0.7}, "Pu 5f": {"electrons_per_atom": 5.3, "centre_eV": -1.25, "lower_mark_eV": -2.5, "upper_mark_eV": -0.3}, "Rh 4d": {"electrons_per_atom": 8.3, "centre_eV": -2.68, "lower_mark_eV": -4.3, "upper_mark_eV": -1.1}, "Al 3p": {"electrons_per_atom": 1.8, "centre_eV": -3.16, "lower_mark_eV": -4.9, "upper_mark_eV": -0.8}}, "states_at_the_fermi_level_per_eV_per_atom": 0.64, "mean_states_per_eV_per_atom_in_ranges_from_the_fermi_level": {"−1.5 to 0 eV": 1.43, "−0.3 to 0 eV": 0.92, "0 to 0.3 eV": 0.92, "0 to 1.5 eV": 0.93}, "shares_at_the_fermi_level_percent": {"Pu 5f": 55, "Rh 4d": 18, "Pu 6d": 14, "Al 3p": 6, "the rest": 7}, "states_at_the_fermi_level_per_eV_per_atom_of_its_element": {"Pu 6d": 0.27, "Pu 5f": 1.06, "Rh 4d": 0.23, "Al 3p": 0.24}}, "structure": {"cell": {"a": 5.672, "c": 11.448}, "sites": [["Pu", "6c", 0, 0, 0.3754], ["Rh", "9d", 0.5, 0, 0.5], ["Al", "3a", 0, 0, 0]], "relaxed_in": "r²SCAN", "starting_structure": "a guess, made by putting other elements into another crystal's structure, and relaxing or resizing it with learned potentials"}, "ground_state": {"method": "r²SCAN", "program": "our DFT code", "energy_above_hull_meV_per_atom": 0, "magnetic_order": "antiferromagnetic"}, "notes_on_the_results": {"notes": ["Within 1.5 eV of the Fermi level the density of states, per eV and atom and averaged over about 0.1 eV, is highest (1.95) at the lower end of that range. Within 1.5 eV of the Fermi level it is lowest (0.64) at the Fermi level.", "The remaining notes are on the crystal's structure and ground state.", "Learned potentials relaxed some other structures of this formula and put them higher, and DFT didn't calculate them, so one may still be lower.", "In its magnetic order, a distortion strains the crystal by up to 0.9% and shifts atoms by up to 0.03 Å, which is averaged out in the structure that is given."]}, "run_times": {"this_property": ["Our DFT code, r²SCAN single point with density of states (12 atoms, 8×8×8 k-mesh, 15×15×15 k-mesh for the density of states, spin-polarised): 4.2 min on 16 vCPUs (Intel Xeon)."]}}